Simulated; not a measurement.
{"material": "Sr₀.₅Pb₀.₅Zr₀.₇₅Ti₀.₂₅O₃/PbSn₀.₅Ti₀.₅O₃ on PbSn₀.₅Ti₀.₅O₃(001)", "family": "junctions of perovskite oxides", "design": {"substrate": "PbSn0.5Ti0.5O3", "face": "001", "first": "Sr0.5Pb0.5Zr0.75Ti0.25O3", "second": "PbSn0.5Ti0.5O3"}, "junction": "Sr₀.₅Pb₀.₅Zr₀.₇₅Ti₀.₂₅O₃/PbSn₀.₅Ti₀.₅O₃ on PbSn₀.₅Ti₀.₅O₃(001)", "structure": "perovskite", "substrate": "PbSn₀.₅Ti₀.₅O₃", "face": "(001)", "method": {"program": "dft", "version": "0.2.0 for most permittivities and relaxations of superlattices", "settings": "PAW at 520 eV. Each layer is relaxed in r²SCAN as a strained bulk crystal. Its band edges are those of a dielectric-dependent hybrid, which is PBE0 with its share of exact exchange set once to the inverse of the layer's electronic permittivity in r²SCAN. r²SCAN adds the shifts from a finer k-mesh and from spin–orbit coupling. The potentials at the atoms of an r²SCAN superlattice line up the two layers, whose middles are held while the interfaces relax, and the barriers are the mean of its two interfaces'."}, "check_against_measurements": {"summary": "The barrier for holes was compared with five measured junctions (Schafranek et al., 2011; Treske et al., 2015; Baniecki et al., 2017; Kim et al., 2019; Hoffmann et al., 2026), which are too few for a verdict. Two of the five are photoemission values that their authors think 0.3 and 0.4 eV too small, and two more junctions were left out since laboratories disagree. Its mean error was 0.58 eV in a value, more than the measured values' mean size of 0.34 eV, and 0.43 eV in a change between two junctions, which beats predicting no change (0.73 eV) only through one of the five. Two barriers calculated as 1.1 eV were measured as 0.16 and 0.30 eV, and one calculated as −0.54 eV as 0.15 eV. HSE06, which hadn't been chosen beforehand, did better on the same five, with 0.37 eV in a value and 0.16 eV in a change. The barrier for electrons did worse than predicting no change, with a mean error of 1.2 eV on six junctions, whose values were derived from valence offsets and gaps, or from tunnelling fits that their authors call underestimates (Kim et al., 2017 and 2019; Cho et al., 2021). Alloys and the gaps are unchecked.", "properties": {"barrier for holes": {"bar": "missed, with too few cases, an error in a change of 0.43 eV, against a bar of 0.35 and 0.73 for predicting no change, and an error in a value of 0.58 eV, against a bar of 0.17", "least_change_taken_as_resolved": "0.75 eV"}}, "failed": {"barrier for electrons": "an error in a change of 0.83 eV, against a bar of 0.13 and 0.27 for predicting no change"}}, "warnings": "An alloy is one small ordered cell, the interfaces are undoped, and the atoms don't vibrate. Whether a layer could be grown, or would relax its strain, separate or take another structure, is untested. Each bulk layer keeps a centre of inversion, so a ferroelectric is calculated unpolarised. The superlattice's free planes can polarise. In five junctions with a titanate, barring their moves in the plane changed the r²SCAN line-up by up to 0.05 eV. Relaxed in the DFT code's r²SCAN, eleven alloys' lattice constants lay from 0.1% below to 0.8% above the interpolated ones, so an alloy's strains can be out by that much. Two B cations in equal amounts are in rock-salt order, whose gap may be far from a random alloy's. The layers share an AO plane at one interface and a BO₂ plane at the other, and the barriers are the mean of the two. Those planes leave no charge even where the cations' valences differ, so any electron gas is left out.", "definitions": "The barrier for electrons is the second layer's conduction edge less the first's, and that for holes is the first's valence edge less the second's. Of the four methods, the last is the result, and the only one that the check against measurements speaks of. The substrate only sets the lattice in the plane. Strain is positive under tension, against a lattice that in an alloy is interpolated linearly between calculated ones.", "barriers_from_the_first_layer_into_the_second_eV": {"r²SCAN": {"electrons": 0.032, "holes": 0.193}, "HSE06": {"electrons": -0.13, "holes": 0.211}, "dielectric-dependent hybrid": {"electrons": -0.199, "holes": 0.075}, "that hybrid with spin–orbit coupling": {"electrons": -0.354, "holes": 0.087}}, "calculated_alignment": "between straddling and staggered, as one barrier is under 0.1 eV", "layers": [{"material": "Sr₀.₅Pb₀.₅Zr₀.₇₅Ti₀.₂₅O₃", "is_an_ordered_model_of_an_alloy": true, "strains_along_the_cell_vectors_in_the_plane_percent": [-1.67, -1.67], "principal_strains_in_the_plane_percent": [-1.67, -1.67], "strain_along_the_growth_percent": 1.88, "mean_bonds_A": {"Zr–O": 2.086, "Ti–O": 1.977}, "mean_B_O_B_angles_degrees": {"in the plane": 158.4, "across the plane": 165.7}, "electronic_permittivity_r2scan": 5.37, "share_of_exact_exchange": 0.186, "orbitals_of_the_edges_r2scan": {"valence": {"O 2p": 0.76, "Pb 6s": 0.231}, "conduction": {"O 2p": 0.014, "Zr 4d": 0.263, "Ti 3d": 0.71, "Pb 6p": 0.008}}, "gap_eV": {"r²SCAN": 2.534, "HSE06": 3.376, "dielectric-dependent hybrid": 3.583, "that hybrid with spin–orbit coupling": 3.565}, "structure_before_relaxing_A": {"symbols": ["O", "O", "O", "O", "O", "O", "O", "O", "O", "O", "O", "O", "Zr", "Zr", "Zr", "Ti", "Sr", "Pb", "Sr", "Pb"], "cell": [[5.662, 0.0, 0.0], [0.0, 5.662, 0.0], [0.0, 0.0, 8.225561]], "positions": [[1.27395, 1.55705, -0.20564], [4.10495, 1.27395, 0.20564], [1.55705, 4.38805, -0.20564], [4.38805, 4.10495, 0.20564], [0.283099, 0.0, 2.05639], [2.547901, 2.831, 2.05639], [1.55705, 1.27395, 4.31842], [4.38805, 1.55705, 3.90714], [1.27395, 4.10495, 4.31842], [4.10495, 4.38805, 3.90714], [-0.283099, 0.0, 6.169171], [3.114099, 2.831, 6.169171], [0.0, 0.0, 0.0], [2.831, 2.831, 0.0], [0.0, 0.0, 4.11278], [2.831, 2.831, 4.11278], [2.831, 0.0, 2.05639], [0.0, 2.831, 2.05639], [2.831, 0.0, 6.169171], [0.0, 2.831, 6.169171]]}, "structure_after_relaxing_A": {"symbols": ["O", "O", "O", "O", "O", "O", "O", "O", "O", "O", "O", "O", "Zr", "Zr", "Zr", "Ti", "Sr", "Pb", "Sr", "Pb"], "cell": [[5.662, 0.0, 0.0], [0.0, 5.662, 0.0], [-0.050284, -0.029405, 8.295768]], "positions": [[1.006563, 1.746883, 8.281552], [3.885512, 1.057735, 0.201305], [1.726205, 4.57486, 8.094462], [4.605153, 3.885712, 0.014216], [0.18243, -0.188483, 2.079041], [2.611778, 2.973022, 2.133058], [1.588759, 1.293992, 4.16358], [4.265343, 1.540381, 3.922314], [1.346374, 4.092213, 4.373454], [4.022958, 4.338603, 4.132188], [5.429287, 0.159077, 6.216727], [2.999938, 2.659572, 6.16271], [0.0, 0.0, 0.0], [2.831, 2.831, 0.0], [-0.025142, -0.014703, 4.147884], [2.805858, 2.816297, 4.147884], [2.80278, -0.02194, 2.182082], [0.07276, 2.869928, 2.095635], [2.808937, -0.007465, 6.113685], [-0.123044, 2.762667, 6.200132]]}}, {"material": "PbSn₀.₅Ti₀.₅O₃", "is_an_ordered_model_of_an_alloy": true, "strains_along_the_cell_vectors_in_the_plane_percent": [0.0, 0.0], "principal_strains_in_the_plane_percent": [0.0, 0.0], "strain_along_the_growth_percent": -0.33, "mean_bonds_A": {"Sn–O": 2.061, "Ti–O": 1.969}, "mean_B_O_B_angles_degrees": {"in the plane": 166.6, "across the plane": 164.1}, "electronic_permittivity_r2scan": 6.36, "share_of_exact_exchange": 0.157, "orbitals_of_the_edges_r2scan": {"valence": {"O 2p": 0.714, "Pb 6s": 0.276}, "conduction": {"O 2s": 0.193, "O 2p": 0.041, "Sn 5s": 0.128, "Ti 4s": 0.005, "Ti 3d": 0.403, "Pb 6p": 0.228}}, "gap_eV": {"r²SCAN": 2.758, "HSE06": 3.456, "dielectric-dependent hybrid": 3.459, "that hybrid with spin–orbit coupling": 3.298}, "structure_before_relaxing_A": {"symbols": ["O", "O", "O", "O", "O", "O", "O", "O", "O", "O", "O", "O", "Sn", "Ti", "Ti", "Sn", "Pb", "Pb", "Pb", "Pb"], "cell": [[5.662, 0.0, 0.0], [0.0, 5.662, 0.0], [0.0, 0.0, 8.007]], "positions": [[1.27395, 1.55705, -0.200182], [4.10495, 1.27395, 0.200182], [1.55705, 4.38805, -0.200182], [4.38805, 4.10495, 0.200182], [0.28309, 0.0, 2.00175], [2.54791, 2.831, 2.00175], [1.27395, 1.55705, 4.203682], [4.10495, 1.27395, 3.803318], [1.55705, 4.38805, 4.203682], [4.38805, 4.10495, 3.803318], [-0.28309, 0.0, 6.00525], [3.11409, 2.831, 6.00525], [0.0, 0.0, 0.0], [2.831, 2.831, 0.0], [0.0, 0.0, 4.0035], [2.831, 2.831, 4.0035], [2.831, 0.0, 2.00175], [0.0, 2.831, 2.00175], [2.831, 0.0, 6.00525], [0.0, 2.831, 6.00525]]}, "structure_after_relaxing_A": {"symbols": ["O", "O", "O", "O", "O", "O", "O", "O", "O", "O", "O", "O", "Sn", "Ti", "Ti", "Sn", "Pb", "Pb", "Pb", "Pb"], "cell": [[5.662, 0.0, 0.0], [0.0, 5.662, 0.0], [-0.02824, 0.0, 7.980373]], "positions": [[1.36568, 1.500581, 7.759483], [4.156462, 1.389417, 0.221026], [1.477299, 4.272583, 7.759347], [4.26808, 4.161419, 0.22089], [0.270528, 0.007151, 2.044269], [2.546352, 2.838151, 1.945918], [1.311342, 1.441583, 4.211213], [4.2108, 1.330419, 3.769296], [1.42296, 4.331581, 4.211077], [4.322419, 4.220417, 3.76916], [5.363232, -0.007151, 5.936104], [3.087408, 2.823849, 6.034456], [0.0, -0.0, 0.0], [2.831, 2.831, 0.0], [-0.01412, -0.0, 3.990187], [2.81688, 2.831, 3.990187], [2.86524, -0.021586, 1.991789], [-0.04836, 2.809414, 1.998397], [2.76852, 0.021586, 5.988584], [0.02012, 2.852586, 5.981976]]}}], "superlattice": {"thicknesses_A": {"PbSn₀.₅Ti₀.₅O₃": 21.9, "Sr₀.₅Pb₀.₅Zr₀.₇₅Ti₀.₂₅O₃": 27.0}, "atoms_held": [1, 3, 6, 8, 11, 14, 17, 20, 23, 26, 29, 31, 34, 36, 39, 42, 45, 48, 51, 53, 56, 59, 63, 66, 70, 73, 76, 79, 82, 85, 89, 92, 95, 98, 102, 105, 108, 111, 115, 118], "structure_before_relaxing_A": {"symbols": ["O", "O", "O", "O", "O", "O", "O", "O", "O", "O", "O", "O", "O", "O", "O", "O", "O", "O", "O", "O", "O", "O", "O", "O", "O", "O", "O", "O", "O", "O", "O", "O", "O", "Sn", "Sn", "Sn", "Ti", "Ti", "Ti", "Ti", "Ti", "Sn", "Sn", "Sn", "Pb", "Pb", "Pb", "Pb", "Pb", "Pb", "Pb", "Pb", "Pb", "Pb", "Pb", "O", "O", "O", "O", "O", "O", "O", "O", "O", "O", "O", "O", "O", "O", "O", "O", "O", "O", "O", "O", "O", "O", "O", "O", "O", "O", "O", "O", "O", "O", "O", "O", "O", "O", "O", "O", "O", "O", "O", "Zr", "Zr", "Zr", "Zr", "Zr", "Zr", "Zr", "Zr", "Zr", "Zr", "Ti", "Ti", "Ti", "Sr", "Sr", "Sr", "Pb", "Pb", "Pb", "Sr", "Sr", "Sr", "Sr", "Pb", "Pb", "Pb"], "cell": [[5.662, 0.0, 0.0], [0.0, 5.662, 0.0], [-0.241083, -0.095566, 48.907272]], "positions": [[1.152837, 1.405015, 48.686382], [1.36568, 1.500581, 7.759483], [1.33744, 1.500581, 15.739856], [4.128222, 1.389417, 8.201399], [4.099982, 1.389417, 16.181772], [1.264456, 4.177017, 48.686246], [1.477299, 4.272583, 7.759347], [1.449059, 4.272583, 15.73972], [4.23984, 4.161419, 8.201263], [4.2116, 4.161419, 16.181636], [0.270528, 0.007151, 2.044269], [0.242288, 0.007151, 10.024642], [0.214048, 0.007151, 18.005015], [2.546352, 2.838151, 1.945918], [2.518112, 2.838151, 9.926291], [2.489872, 2.838151, 17.906664], [1.311342, 1.441583, 4.211213], [1.283102, 1.441583, 12.191586], [1.254862, 1.441583, 20.171959], [4.2108, 1.330419, 3.769296], [4.18256, 1.330419, 11.749669], [4.15432, 1.330419, 19.730042], [1.42296, 4.331581, 4.211077], [1.39472, 4.331581, 12.19145], [1.36648, 4.331581, 20.171823], [4.322419, 4.220417, 3.76916], [4.294179, 4.220417, 11.749533], [4.265939, 4.220417, 19.729906], [5.363232, -0.007151, 5.936104], [5.334992, -0.007151, 13.916477], [3.087408, 2.823849, 6.034456], [3.059168, 2.823849, 14.014829], [3.030928, 2.823849, 21.995202], [-0.0, -0.0, -0.0], [-0.02824, -0.0, 7.980373], [-0.05648, -0.0, 15.960746], [2.80276, 2.831, 7.980373], [2.77452, 2.831, 15.960746], [-0.01412, -0.0, 3.990187], [-0.04236, -0.0, 11.97056], [-0.0706, -0.0, 19.950933], [2.81688, 2.831, 3.990187], [2.78864, 2.831, 11.97056], [2.7604, 2.831, 19.950933], [2.86524, 5.640414, 1.991789], [2.837, 5.640414, 9.972162], [2.80876, -0.021586, 17.952535], [5.61364, 2.809414, 1.998397], [5.5854, 2.809414, 9.97877], [5.55716, 2.809414, 17.959143], [2.76852, 0.021586, 5.988584], [2.74028, 0.021586, 13.968957], [0.02012, 2.852586, 5.981976], [-0.00812, 2.852586, 13.962349], [-0.03636, 2.852586, 21.942722], [0.966616, 1.768937, 24.005752], [0.916332, 1.739532, 32.30152], [0.866048, 1.710127, 40.597288], [3.795281, 1.050384, 24.221273], [3.744997, 1.020979, 32.517041], [3.694713, 0.991574, 40.812809], [3.885512, 1.057735, 0.201305], [1.686258, 4.596914, 23.818662], [1.635974, 4.567509, 32.11443], [1.58569, 4.538104, 40.410198], [4.514922, 3.878361, 24.034184], [4.464638, 3.848956, 32.329952], [4.414354, 3.819551, 40.62572], [4.605153, 3.885712, 0.014216], [0.092199, 5.466166, 26.099009], [0.041915, 5.436761, 34.394777], [-0.008369, 5.407356, 42.690545], [2.521547, 2.965671, 26.153026], [2.471263, 2.936266, 34.448794], [2.420979, 2.906861, 42.744562], [1.498528, 1.286641, 28.183548], [1.448244, 1.257236, 36.479316], [1.39796, 1.227831, 44.775084], [4.175112, 1.53303, 27.942282], [4.124828, 1.503625, 36.23805], [4.074544, 1.47422, 44.533818], [1.256143, 4.084862, 28.393422], [1.205859, 4.055457, 36.68919], [1.155575, 4.026052, 44.984958], [3.932727, 4.331252, 28.152156], [3.882443, 4.301847, 36.447924], [3.832159, 4.272442, 44.743692], [5.38934, 0.181131, 21.940927], [5.339056, 0.151726, 30.236695], [5.288772, 0.122321, 38.532463], [5.238488, 0.092916, 46.828231], [2.909707, 2.652221, 30.182678], [2.859423, 2.622816, 38.478446], [2.809139, 2.593411, 46.774214], [-0.090231, -0.007351, 24.019968], [-0.140515, -0.036756, 32.315736], [-0.190799, -0.066161, 40.611504], [2.740769, 2.823649, 24.019968], [2.690485, 2.794244, 32.315736], [2.640201, 2.764839, 40.611504], [2.831, 2.831, 0.0], [-0.115373, -0.022054, 28.167852], [-0.165657, -0.051459, 36.46362], [-0.215941, -0.080864, 44.759388], [2.715627, 2.808946, 28.167852], [2.665343, 2.779541, 36.46362], [2.615059, 2.750136, 44.759388], [2.712549, -0.029291, 26.20205], [2.662265, -0.058696, 34.497818], [2.611981, 5.573899, 42.793586], [-0.017471, 2.862577, 26.115603], [-0.067755, 2.833172, 34.411371], [-0.118039, 2.803767, 42.707139], [2.76899, 0.014589, 21.837885], [2.718706, -0.014816, 30.133653], [2.668422, -0.044221, 38.429421], [2.618138, -0.073626, 46.725189], [5.448725, 2.755316, 30.2201], [5.398441, 2.725911, 38.515868], [5.348157, 2.696506, 46.811636]]}, "structure_after_relaxing_A": {"symbols": ["O", "O", "O", "O", "O", "O", "O", "O", "O", "O", "O", "O", "O", "O", "O", "O", "O", "O", "O", "O", "O", "O", "O", "O", "O", "O", "O", "O", "O", "O", "O", "O", "O", "Sn", "Sn", "Sn", "Ti", "Ti", "Ti", "Ti", "Ti", "Sn", "Sn", "Sn", "Pb", "Pb", "Pb", "Pb", "Pb", "Pb", "Pb", "Pb", "Pb", "Pb", "Pb", "O", "O", "O", "O", "O", "O", "O", "O", "O", "O", "O", "O", "O", "O", "O", "O", "O", "O", "O", "O", "O", "O", "O", "O", "O", "O", "O", "O", "O", "O", "O", "O", "O", "O", "O", "O", "O", "O", "O", "Zr", "Zr", "Zr", "Zr", "Zr", "Zr", "Zr", "Zr", "Zr", "Zr", "Ti", "Ti", "Ti", "Sr", "Sr", "Sr", "Pb", "Pb", "Pb", "Sr", "Sr", "Sr", "Sr", "Pb", "Pb", "Pb"], "cell": [[5.662, 0.0, 0.0], [0.0, 5.662, 0.0], [-0.241083, -0.095566, 48.907272]], "positions": [[0.8707, 1.613349, 48.709333], [1.36568, 1.500581, 7.759483], [1.442438, 1.406342, 15.758442], [4.128222, 1.389417, 8.201399], [4.217001, 1.518121, 16.186409], [1.461479, 4.474321, 48.624527], [1.477299, 4.272583, 7.759347], [1.339285, 4.175952, 15.72591], [4.23984, 4.161419, 8.201263], [4.088741, 4.291823, 16.154112], [0.253469, -0.101185, 2.021052], [0.242288, 0.007151, 10.024642], [0.176178, 0.044152, 17.996098], [2.590539, 2.896605, 1.985711], [2.518112, 2.838151, 9.926291], [2.504712, 2.867864, 17.901352], [1.413255, 1.338673, 4.171356], [1.283102, 1.441583, 12.191586], [1.368288, 1.352913, 20.113149], [4.297388, 1.390529, 3.806126], [4.18256, 1.330419, 11.749669], [4.262667, 1.489168, 19.730184], [1.35423, 4.240608, 4.229155], [1.39472, 4.331581, 12.19145], [1.264652, 4.280367, 20.16855], [4.275005, 4.279647, 3.823342], [4.294179, 4.220417, 11.749533], [4.109806, 4.41196, 19.836925], [5.390703, -0.02265, 5.942462], [5.334992, -0.007151, 13.916477], [3.08582, 2.809229, 6.046699], [3.059168, 2.823849, 14.014829], [2.986896, 2.749953, 21.973596], [0.000991, 0.022302, -0.049489], [-0.02824, 0.0, 7.980373], [-0.057002, 0.005591, 15.955285], [2.80276, 2.831, 7.980373], [2.776515, 2.865443, 15.953967], [-0.044379, 0.022714, 4.007098], [-0.04236, 0.0, 11.97056], [-0.038409, -0.003598, 19.951362], [2.830799, 2.832087, 4.013692], [2.78864, 2.831, 11.97056], [2.74601, 2.864024, 19.939125], [2.782143, 5.659041, 2.017105], [2.837, 5.640414, 9.972162], [2.821035, 0.049415, 17.955918], [5.673409, 2.937472, 2.03489], [5.5854, 2.809414, 9.97877], [5.558786, 2.757651, 17.955484], [2.745382, 0.021834, 5.987496], [2.74028, 0.021586, 13.968957], [0.020962, 2.892186, 5.984669], [-0.00812, 2.852586, 13.962349], [-0.119467, 2.750884, 21.938186], [0.976902, 1.763552, 23.984127], [0.916332, 1.739532, 32.30152], [0.860704, 1.716265, 40.579727], [3.804426, 1.058653, 24.224339], [3.744997, 1.020979, 32.517041], [3.690374, 0.996905, 40.800293], [3.944481, 1.105079, 0.086118], [1.692666, 4.607393, 23.853703], [1.635974, 4.567509, 32.11443], [1.581162, 4.54269, 40.403098], [4.514903, 3.887948, 24.13535], [4.464638, 3.848956, 32.329952], [4.4065, 3.828232, 40.624378], [4.569887, 3.965353, 0.007048], [0.110902, 5.515727, 26.103612], [0.041915, 5.436761, 34.394777], [-0.002068, 5.420196, 42.679336], [2.51382, 2.944318, 26.179053], [2.471263, 2.936266, 34.448794], [2.404589, 2.897075, 42.721432], [1.504338, 1.288237, 28.217104], [1.448244, 1.257236, 36.479316], [1.379996, 1.243147, 44.778349], [4.178425, 1.533534, 27.956347], [4.124828, 1.503625, 36.23805], [4.056836, 1.477731, 44.515528], [1.26614, 4.09061, 28.403781], [1.205859, 4.055457, 36.68919], [1.136818, 4.028983, 44.945134], [3.943697, 4.326806, 28.144948], [3.882443, 4.301847, 36.447924], [3.816678, 4.285965, 44.668984], [5.359676, 0.132615, 21.912412], [5.336045, 0.151308, 30.240114], [5.288772, 0.122321, 38.532463], [5.20937, 0.006819, 46.802802], [2.914078, 2.659817, 30.19001], [2.859423, 2.622816, 38.478446], [2.818317, 2.658263, 46.71127], [-0.089778, -0.013794, 24.010394], [-0.140515, -0.036756, 32.315736], [-0.19451, -0.058883, 40.606717], [2.745583, 2.838088, 24.081614], [2.690485, 2.794244, 32.315736], [2.635014, 2.768741, 40.595216], [2.824088, 2.842836, -0.111351], [-0.109753, -0.024132, 28.167559], [-0.165657, -0.051459, 36.46362], [-0.226008, -0.058316, 44.747399], [2.715979, 2.804191, 28.192455], [2.665343, 2.779541, 36.46362], [2.614768, 2.775733, 44.712423], [2.718847, -0.025951, 26.210737], [2.662265, -0.058696, 34.497818], [2.599693, 5.589108, 42.770796], [-0.03176, 2.848902, 26.13409], [-0.067755, 2.833172, 34.411371], [-0.128126, 2.822352, 42.694098], [2.779252, 0.039322, 21.878705], [2.725142, -0.017793, 30.138608], [2.668422, -0.044221, 38.429421], [2.606525, -0.046649, 46.687889], [5.457887, 2.753258, 30.223482], [5.398441, 2.725911, 38.515868], [5.379166, 2.757512, 46.762133]]}}, "run_times": ["r²SCAN relaxation of a strained layer in the DFT code, 4 runs (20 atoms): 78 to 167 s each on 16 vCPUs (AMD EPYC, Intel Xeon).", "r²SCAN bands and permittivity of a strained layer in the DFT code, 2 runs (20 atoms): 98 to 258 s each on 16 vCPUs (AMD EPYC, Intel Xeon).", "r²SCAN, HSE06, dielectric-dependent hybrid and spin–orbit levels of a strained layer in the DFT code, 2 runs (20 atoms): 155 to 330 s each on 16 vCPUs (AMD EPYC, Intel Xeon).", "r²SCAN relaxation of the superlattice (120 atoms): 400 s on 16 vCPUs (AMD EPYC)."]}